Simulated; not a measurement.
{"formula": "RbBiCr4O14", "space_group": "P2_1/c", "property": "point defect", "of": {"defect": "Co on Bi's site"}, "method": {"name": "r²SCAN supercell at one k-point, searched from several starting structures in PBEsol, corrected for its size, and set against HSE06's band edges", "program": "VASP 6.6.1, with our DFT code for the band edges and the permittivity, and pydefect 0.10.1 for the correction", "known_error": "Twenty-nine levels of Ti to Cu, nearly all in tetrahedral semiconductors, were 0.2 eV from measured ones on average, but both in gaps of over 3.5 eV were 0.8 too high; formation energies were 0.5 eV off for Schottky and Frenkel pairs, nearly all in halides, and a like calculation of neutral oxygen vacancies was 0.8 eV off."}, "notes": ["Charges from +4 to −2 were calculated, in a supercell of 160 atoms whose images lie 12.0 Å apart. There, at one mean-value k-point, away from Γ, VASP relaxed 39 defect structures with PBEsol, and then, with r²SCAN, the best at each charge that the defect held. A relaxation stops, often at its first step in the second functional, once it is predicted to gain under 4 meV more in the first or 8 meV in the second, and that gain is counted. One that runs out of steps may have up to 50 meV left. The size correction (after Kumagai and Oba) uses a static permittivity of 8 to 22 by axis.", "The band edges are HSE06's, by our DFT code, 3.4 eV apart. Aligned by the mean electrostatic potential, HSE06's valence-band top lies 0.57 eV below r²SCAN's, and its conduction-band bottom 0.41 eV above r²SCAN's, whose gap is 2.44 eV with the supercell's settings. These values leave out spin–orbit coupling, which narrows the ground state's gap by 0.06 eV. Unless it is said below, a deep level stays put while those edges move, so its depth changes by that edge's shift.", "An electron that might trap itself beside it wasn't sought. Only the nearest neighbours are listed, so longer bonds may be left out."], "caution": "Some of these results are doubtful; see the notes after them.", "structure": {"cell": {"a": 8.88, "b": 17.04, "c": 8.3, "beta": 91.71}, "sites": [["Rb", "4e", -0.0029, 0.1234, 0.2639], ["Bi", "4e", 0.4913, 0.1245, 0.2911], ["Cr", "4e", 0.2341, 0.0518, 0.6315], ["Cr", "4e", 0.2695, 0.7033, 0.8377], ["Cr", "4e", 0.2846, 0.1845, 0.9159], ["Cr", "4e", 0.2984, 0.5589, 0.5871], ["O", "4e", 0.0566, 0.0476, 0.6387], ["O", "4e", 0.1267, 0.7066, 0.9466], ["O", "4e", 0.126, 0.2217, 0.8736], ["O", "4e", 0.1637, 0.5176, 0.4907], ["O", "4e", 0.2243, 0.6444, 0.6706], ["O", "4e", 0.2794, 0.1, 0.4705], ["O", "4e", 0.3035, 0.5369, 0.1335], ["O", "4e", 0.2933, 0.1607, 0.1086], ["O", "4e", 0.308, 0.7071, 0.2755], ["O", "4e", 0.3096, 0.1007, 0.7994], ["O", "4e", 0.3663, 0.5016, 0.7269], ["O", "4e", 0.4099, 0.6643, 0.9348], ["O", "4e", 0.4172, 0.2449, 0.8711], ["O", "4e", 0.4299, 0.5839, 0.4642]], "relaxed_in": "r²SCAN", "starting_structure": "a measured one from the Crystallography Open Database"}, "values": {"stable_charges": null, "transition_levels": null, "formation_energy_with_fermi_level_at_valence_band_top_eV": null, "formation_energy_with_fermi_level_in_mid_gap_eV": null}, "ground_state": {"method": "r²SCAN", "program": "our DFT code", "energy_above_hull_meV_per_atom": 1, "magnetic_order": "none"}, "notes_on_the_results": {"notes": ["The defect's levels aren't settled, since at a charge of −2 a run didn't finish or didn't settle.", "The study goes on without counting those runs of the defect, so none of the numbers below is settled. As the Fermi level rises through the gap, the defect's charge goes from +3 to +1, then 0, then −1, then −2. (+3/+1) lies 0.50 eV above the valence-band top and 2.92 eV below the conduction-band bottom. It takes more than one electron at once, but there the charge +2 lies 0.07 eV higher, so near that a negative U isn't shown. (+1/0) lies 0.89 eV above the valence-band top and 2.54 eV below the conduction-band bottom. (0/−1) lies 1.74 eV above the valence-band top and 1.68 eV below the conduction-band bottom. (−1/−2) lies 3.06 eV above the valence-band top and 0.37 eV below the conduction-band bottom.", "At a charge of 0, it has 6 O at 1.85 to 1.89 Å, where Bi had 8 O at 2.35 to 2.51 Å (of which 2 O are now 3.37 to 3.58 Å away), and lies 0.7 Å off the site, and 4 O atoms have moved 1.1 to 1.3 Å off their sites. At a charge of −1, with three unpaired electrons and 88% of the atoms' spin on one Co, it has 6 O at 1.98 to 2.06 Å, where Bi had 8 O at 2.35 to 2.51 Å (of which 2 O are now 3.25 to 3.45 Å away), and lies 0.6 Å off the site, and 4 O atoms have moved 1.0 to 1.2 Å off their sites. At a charge of +1, with one unpaired electron and 57% of the atoms' spin on one Co, it has 6 O at 1.83 to 1.89 Å, where Bi had 8 O at 2.35 to 2.51 Å (of which 2 O are now 3.39 to 3.51 Å away), and lies 0.7 Å off the site, and 4 O atoms have moved 1.1 to 1.4 Å off their sites. At a charge of −2, with two unpaired electrons and 70% of the atoms' spin on one Co, it has 5 O at 1.94 to 1.97 Å, where Bi had 8 O at 2.35 to 2.51 Å (of which 3 O are now 2.96 to 3.20 Å away), and lies 0.8 Å off the site. At a charge of +3, with five unpaired electrons and 60% of the atoms' spin on one Co, it has 6 O at 1.86 to 2.45 Å, where Bi had 8 O at 2.35 to 2.51 Å (of which 2 O are now 3.21 to 3.23 Å away), and lies 0.7 Å off the site, and 4 O atoms have moved 0.9 to 1.1 Å off their sites, and two O have formed a bond of 1.43 Å.", "Formation energy, not settled: 1.68 eV with the Fermi level in mid-gap (−0.22 eV at the valence-band top and −0.37 eV at the conduction-band bottom), with chemical potentials, counted from the elements at 0 K, of −3.29 eV for Co and −4.17 eV for Bi, in equilibrium with solid Bi₂Cr₄O₁₅, solid RbCr₃O₈ from the Materials Project, solid RbBiCr₂O₈ from the Materials Project and solid Co₂O₃ (structure by analogy). By these energies the crystal can't form from O₂ at 1000 K and 1 bar (−1.10 eV for O), so the growth that needs the least of that gas is taken, whether or not it is the best. Where the energy is below zero, the defect would form until it had moved the Fermi level.", "At a charge of +1 the defect can capture an electron from the conduction-band bottom, which frees 2.54 eV. Its luminescence isn't settled, since its levels aren't, so these numbers are only for information. The atoms then move, by 2.6 amu^½ Å in mass-weighted distance, and give 0.48 eV to phonons, so the emission peaks at 2.06 eV. Of that relaxation, 0.24 eV is the correction for the cell's size, mostly for the ions' polarisation beyond it. The motion and its forces are only those within the cell. By the forces that set off that motion, the phonons' mean energy is 98 meV, and so the Huang–Rhys factor is 4.9. That makes the band 0.51 eV wide at half its height in the cold, and 0.52 eV at 300 K. The two states' parabolas cross 2.2 eV up, which is the classical barrier to capture without light. Any error in HSE06's gap passes into these energies.", "At a charge of +4, +2, 0 and −2 at least one starting structure didn't settle, or rearranged the whole cell, and is left out. Where Co has a partly filled d or f shell, its levels are less sure, since r²SCAN misplaces such a shell. The spin isn't settled, since with three unpaired electrons the charge of +3 lies only about 0.09 eV higher than with five.", "The remaining notes are on the crystal's structure and ground state.", "Without spin–orbit coupling, a wide gap in r²SCAN of an oxide of Bi is typically within about 10% of the measured edge of absorption."]}, "run_times": {"this_property": ["Our DFT code, r²SCAN single point (80 atoms, 8 k-points): 13 s on 16 vCPUs (AMD EPYC).", "Our DFT code, HSE06 single point with band energies (80 atoms, 4 k-points, bands at 3 k-points): 6.7 min on 32 vCPUs (AMD EPYC).", "Our DFT code, r²SCAN single point with band energies (80 atoms, 16 k-points, bands at 4 k-points): 65 s on 16 vCPUs (Intel Xeon).", "Our DFT code, r²SCAN DFPT Γ-point phonons, permittivity and Born charges with their ground state (80 atoms, 18 k-points, further k-points of its own for the field's response): 21 min on 16 vCPUs (AMD EPYC).", "pydefect, finite-size charge corrections, 45 runs: 2 to 6 s each on 4 vCPUs, summing to 2.5 min.", "Its runs, timed or not, include those on the perfect crystal, and any on an element, but not those behind its hull of competing phases."]}}